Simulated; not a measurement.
{"formula": "Pt4CuZnAl2", "space_group": "R-3m", "property": "plasma frequency and Fermi velocity", "method": {"name": "r²SCAN", "program": "The DFT code and BoltzTraP2 26.3.1", "known_error": "In our tests on 28 metals, its plasma frequencies missed the measured ones by 13% in the median and were mostly too high, most of all in the magnets Fe and FeSn, at 1.7 and 2.6 times the measured."}, "notes": ["BoltzTraP2 interpolated the bands from 3818 irreducible k-points. The sums over the Fermi surface are at 300 K, without spin–orbit coupling. The plasma frequency is Drude's, unscreened. All electrons are taken to have one mean free path λ, which isn't calculated. Correlations that make electrons heavier are left out."], "values": {"plasma_frequency_eV": 7.21, "rms_fermi_velocity_1e5_m_per_s": 8.26, "resistivity_times_mean_free_path_1e-16_ohm_m2": 8.1, "lowest_plasma_frequency_eV": 6.81, "highest_plasma_frequency_eV": 7.41, "resistivity_times_mean_free_path_along_best_axis_1e-16_ohm_m2": 7.79, "resistivity_times_mean_free_path_along_worst_axis_1e-16_ohm_m2": 8.78}, "structure": {"cell": {"a": 4.294, "c": 21.062}, "sites": [["Pt", "6c", 0, 0, 0.1255], ["Pt", "6c", 0, 0, 0.3758], ["Cu", "3a", 0, 0, 0], ["Zn", "3b", 0, 0, 0.5], ["Al", "6c", 0, 0, 0.2522]], "relaxed_in": "r²SCAN", "starting_structure": "a calculated one from the Alexandria database"}, "ground_state": {"method": "r²SCAN", "program": "dft", "energy_above_hull_meV_per_atom": 59, "magnetic_order": "none"}, "notes_on_the_results": {"notes": ["The plasma frequency is 7.41 eV in the ab plane and 6.81 along c, with a root mean square of 7.21. On their own k-mesh, these sums have 0.41 states per eV and atom at the Fermi level.", "The resistivity times λ is 7.79 × 10⁻¹⁶ Ω m² in the ab plane and 8.78 along c, with a harmonic mean of 8.10."]}, "run_times": {"this_property": ["r²SCAN single point with band energies (8 atoms, 500 k-points, bands at 98 k-points): 20 s on 4 vCPUs (AMD EPYC).", "r²SCAN single point with band energies, 10 runs (8 atoms, 500 k-points): from 9 s (bands at 213 k-points) to 20 s (bands at 1,273 k-points) on 16 vCPUs (AMD EPYC), summing to 2.3 min.", "BoltzTraP2, band interpolation and Boltzmann transport, 4 runs (8 atoms, 5 bands): from 12 s (213 irreducible k-points) to 19 s (1,248 irreducible k-points) on 4 vCPUs (AMD EPYC), summing to 58 s.", "BoltzTraP2, band interpolation and Boltzmann transport (8 atoms, 5 bands, 3,818 irreducible k-points): 74 s on 32 vCPUs (AMD EPYC).", "Together these used 81 vCPU-minutes."]}}